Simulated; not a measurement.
{"formula": "Cs2In3", "space_group": "I4/mmm", "property": "optical response and colour of a metal", "method": {"name": "r²SCAN", "program": "dft", "known_error": "In our tests on 21 metals, its reflectance near 633 nm missed the measured one by 4 percentage points in the median, but by 19 to 28 in copper, TiN and AuAl₂, and in an earlier test by 38 in VN."}, "notes": ["The spectrum is that of independent particles, without local fields or spin–orbit coupling. The free electrons' damping isn't calculated, but taken as 0.1 eV. The transitions between bands are smeared by 0.1 eV, and their lifetimes, which would smooth peaks and dips, are left out.", "A reflectance is a flat surface's at normal incidence, and the colour is that of its mirror reflection in daylight. They and ε are means over polarisations. The film is free-standing and has that mean ε, and the sunlight is AM1.5G. The sphere is far smaller than the wavelength, and a value for a range is a mean over photon energy."], "caution": "Some of these results are doubtful; see the notes after them.", "values": {"unscreened_plasma_energy_of_free_electrons_eV": null, "polarisation_of_plasmon_and_onset": "none, as they are those of the mean ε", "lowest_plasmon_eV": null, "interband_onset_eV": 0.4, "reflectance_percent": {"450 nm": 54, "550 nm": 57, "633 nm": 53, "650 nm": 53}, "permittivity_at_633_nm": {"ε1": 3.4, "ε2": 20}, "interband_ε2": {"0.5 eV": 3.5, "0.75 eV": 9.3, "1 eV": 9.7, "1.25 eV": 15, "1.5 eV": 28, "2 eV": 20, "3 eV": 10, "5 eV": 2.8}, "colour_CIELAB": {"L*": 79, "a*": -2, "b*": 2, "C*": 3}, "sunlight_absorbed_by_an_opaque_piece_percent": 49, "daylight_through_a_10_nm_film_percent": 24, "width_of_hyperbolic_range_eV": 0.0, "absorption_of_a_small_sphere_in_water_um2_per_um3": {"400 to 700 nm": 18, "700 to 1350 nm": 3.0}, "mean_interband_ε2_from_800_to_2500_nm": 13}, "structure": {"cell": {"a": 6.97, "c": 16.777}, "sites": [["Cs", "4d", 0, 0.5, 0.25], ["Cs", "4e", 0, 0, 0.3881], ["In", "4e", 0, 0, 0.1392], ["In", "8i", 0.2949, 0, 0]], "relaxed_in": "r²SCAN", "starting_structure": "a calculated one from the Materials Project"}, "ground_state": {"method": "r²SCAN", "program": "dft", "energy_above_hull_meV_per_atom": 0, "magnetic_order": "none"}, "notes_on_the_results": {"notes": ["In this method it is a semimetal, whose few free carriers depend on how the Fermi level is smeared. Their plasma energy comes out about 0.4 eV (0.5 across c and 0.1 along c), which is too rough to count as a value, and the plasmon gets none either.", "Up to 8 eV, the mean ε₂ of the transitions between bands has a local peak of 27 at 1.6 eV. It first reaches 1 at 0.40 eV.", "At 633 nm, by axis, ε is −1.7 + 23i across c and 14 + 14i along c. Depending on the polarisation, it reflects 57% across c and 43% along c, a contrast of 14 points.", "The absorption of a small sphere of it in water has no strong, clear peak between 0.5 and 5 eV, but rises to 182 μm² per μm³ by 5 eV. The sphere's plasmon needs ε₁ near −3.5 and a small ε₂.", "From 1.84 eV to 2.85 eV, ε₁ is negative for one polarisation and positive for another. But to count as hyperbolic it has to be larger in size than ε₂ in both, and no such range is 0.05 eV wide. Within that stretch it comes nearest at 2.17 eV, where ε is −5.4 + 20i across c and 7.1 + 24i along c.", "The remaining notes are on the crystal's structure and ground state.", "The crystal's relaxation began in space group I-4m2 with 10 atoms in the primitive cell, and ended within 0.03 Å of the higher symmetry of space group I4/mmm.", "The ground state's bands, in r²SCAN, touch or overlap only slightly, and that functional can close a real gap."]}, "run_times": {"this_property": ["r²SCAN single point with independent-particle optics (10 atoms, 75 k-points, 107 empty bands): 28 min on 4 vCPUs (AMD EPYC)."]}}